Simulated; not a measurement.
{"formula": "ZnInGaO4", "space_group": "R3m", "property": "a dopant's or impurity's charge states, levels and formation energy", "of": {"defect": "B on Ga's site"}, "series": ["Guests on Ga's site in ZnInGaO4 (R3m)", "B on Ga's site in different crystals"], "results": {"r²SCAN": {"method": {"name": "r²SCAN supercell at one k-point, searched from several starting structures in PBEsol, corrected for its size, and set against HSE06's band edges, with the energies of the states that are stable or nearly so from a larger supercell of 175 atoms", "program": "VASP 6.6.1 for the supercells and the alignment of the band edges, and our DFT code for the host's permittivities, gap in HSE06 and competing phases, with our own scripts for the search, the relaxations and the size correction", "known_error": "As it's run here, against 16 measured levels of s and p elements on a site (12 in Si or Ge), this method was 0.09 eV off on average, or 7% of the gap (34% at worst), where guessing mid-gap is 31% off. That passed our mark. It gave no value for 2 more. The tests of the method as it's run here weren't blind: the calculation, and our rules for which values count, were refined after results on those cases had been seen, though nothing was fitted to them. Localised holes have come out as much as 0.8 eV too deep, which for Zn in Ga₂O₃ was 108% of the measured depth. Formation energies were checked only for 8 interstitial 3d metals in Si, and were 0.43 eV (16%) from measured ones on average, and mostly too low.", "formation_energies": "They are VASP's, all raised by 0.10 eV, which is our DFT code's difference from it on single points at a charge of 0, each with its own elements. That is because VASP's PAW files here are lighter."}, "values": {"host_band_gap_in_HSE06_eV": 3.03, "stable_charges": [2, 1, 0], "transition_levels": [{"charges": "+2/+1", "above_valence_band_eV": null, "below_conduction_band_eV": null}, {"charges": "+1/0", "rests_on": "the carrier's orbital in the distorted cell without it, which avoids self-interaction", "above_valence_band_eV": 1.24, "below_conduction_band_eV": 1.79, "kind": "hole localised at the defect"}], "formation_energy_with_fermi_level_at_valence_band_top_eV": {"+2": 0.84, "+1": 0.94, "0": 2.17}, "formation_energy_with_fermi_level_in_mid_gap_eV": 2.17, "growth_for_these_energies": {"favours_the_defect": "most", "chemical_potentials_from_elements_at_0_K_eV": {"B": -2.19, "Ga": -0.8}, "in_equilibrium_with": ["the phases into which the crystal would decompose, in its place", "solid ZnO from the Materials Project", "solid In₂O₃ from the Materials Project", "solid ZnGa₂O₄ from the Materials Project", "solid InBO₃ from the Materials Project"]}, "unpaired_electrons": {"+2": 0, "+1": 1, "0": 0}, "capture_of_a_carrier": {"charge_before": 1, "captures": "electron", "zero_phonon_line_eV": 1.79, "relaxation_energy_eV": 0.89, "mean_phonon_energy_meV": 45, "huang_rhys_factor": 19.8, "classical_barrier_to_nonradiative_capture_eV": 0.23, "emission_peak_if_radiative_eV": 0.9, "emission_width_at_300_K_eV": 0.56}, "further_charges_may_be_stable": true}, "bader_charges": {"method": "Bader's partition of r²SCAN's density in our DFT code, on VASP's structures and spins, in units of e. They are usually much smaller than formal charges.", "by_the_cell's_charge": {"+2": {"guest": 2.43, "atom_that_it_replaces": 1.99, "nearest_neighbours": [{"element": "O", "count": 4, "mean_charge": -1.3, "in_the_perfect_crystal": -1.34}]}, "0": {"guest": 2.41, "atom_that_it_replaces": 1.99, "nearest_neighbours": [{"element": "O", "count": 4, "mean_charge": -1.45, "in_the_perfect_crystal": -1.34}]}}}, "second_code": {"method": "Our DFT code repeated the stable states in r²SCAN as single points on VASP's structures and spins, with its own PAW files and its own energies of the elements. It then searched each for a lower electronic state, with the spin free and the atoms held. The structures, the band edges, any change in a larger supercell and any hydrogen-like estimate are taken from the first calculation, so those aren't checked. For a localised carrier only the closed shell at its structure was repeated, since its energy is taken from that.", "levels_above_valence_band": {"(+1/0)": {"VASP_eV": 1.24, "dft_eV": 1.22, "difference_as_percent_of_the_gap": -0.4}}, "formation_energy_from_the_elements_in_mid_gap": {"VASP_eV": 0.68, "dft_eV": 0.79, "difference_as_percent": 15.1}, "search_by_charge": {"+2": "It found no state more than 0.05 eV lower.", "0": "It found no state more than 0.05 eV lower."}}}, "HSE06": {"method": {"name": "HSE06 supercell at one k-point, with the atoms relaxed from where r²SCAN left them after a search in PBEsol, and corrected for its size, with r²SCAN's changes of energy in a larger supercell of 175 atoms", "program": "Our DFT code, after the semilocal runs in VASP 6.6.1, with our own scripts for the search, the relaxations and the size correction", "known_error": "As it's run here, against 18 measured levels of s and p elements on a site (13 in Si or Ge), this method was 0.08 eV off on average, or 9% of the gap (36% at worst), and mostly too high, where guessing mid-gap is 32% off. That passed our mark. The tests of the method as it's run here weren't blind: the calculation, and our rules for which values count, were refined after results on those cases had been seen, though nothing was fitted to them. It usually binds a localised hole less deeply than the study in r²SCAN does."}, "values": {"host_band_gap_eV": 3.06, "stable_charges": [2, 1, 0], "transition_levels": [{"charges": "+2/+1", "above_valence_band_eV": 0.71, "below_conduction_band_eV": 2.35}, {"charges": "+1/0", "above_valence_band_eV": 1.07, "below_conduction_band_eV": 1.99}], "capture_of_a_carrier": {"charge_before": 1, "captures": "electron", "zero_phonon_line_eV": 1.99, "relaxation_energy_eV": 1.11, "mean_phonon_energy_meV": 46, "huang_rhys_factor": 24.0, "classical_barrier_to_nonradiative_capture_eV": 0.18, "emission_peak_if_radiative_eV": 0.88, "emission_width_at_300_K_eV": 0.63}, "further_charges_may_be_stable": true}}, "DD-RSH-CAM": {"method": {"name": "DD-RSH-CAM supercell at one k-point, with the atoms relaxed from where r²SCAN left them after a search in PBEsol, and corrected for its size, with r²SCAN's changes of energy in a larger supercell of 175 atoms", "program": "Our DFT code, after the semilocal runs in VASP 6.6.1, with our own scripts for the search, the relaxations and the size correction", "known_error": "As it's run here, against 16 measured levels of s and p elements on a site (13 in Si or Ge), this method was 0.10 eV off on average, or 10% of the gap (42% at worst), and mostly too high, where guessing mid-gap is 31% off. That passed our mark. It gave no value for 2 more. The tests of the method as it's run here weren't blind: the calculation, and our rules for which values count, were refined after results on those cases had been seen, though nothing was fitted to them. Localised holes have come out over 1 eV too deep, which for Li in MgO is over 150% of the measured depth."}, "values": {"host_band_gap_eV": 4.49, "stable_charges": [2, 1, 0], "transition_levels": [{"charges": "+2/+1", "above_valence_band_eV": 1.73, "below_conduction_band_eV": 2.76}, {"charges": "+1/0", "above_valence_band_eV": 2.47, "below_conduction_band_eV": 2.02}], "capture_of_a_carrier": {"charge_before": 1, "captures": "electron", "zero_phonon_line_eV": 2.02, "relaxation_energy_eV": 1.25, "mean_phonon_energy_meV": 47, "huang_rhys_factor": 26.4, "classical_barrier_to_nonradiative_capture_eV": 0.12, "emission_peak_if_radiative_eV": 0.77, "emission_width_at_300_K_eV": 0.67}, "further_charges_may_be_stable": true}}}, "agreement": "The functionals r²SCAN, HSE06 and DD-RSH-CAM agree that this defect can turn positive (a donor level), and that it is stable at a charge of +2, +1 and 0. A level counts here however deep it is, and needn't dope the crystal. Further charges may be stable in each. Of the levels that can be compared, (+1/0) differs most: r²SCAN, HSE06 and DD-RSH-CAM put it 41%, 35% and 55% of the way up their gaps, and differ by 20% of the gap. Levels that aren't settled in r²SCAN are left out of this comparison, and may differ more. These results aren't independent: the hybrids start from r²SCAN's structures and spins, or from each other's, and try no other charge, and r²SCAN takes HSE06's band edges.", "formation_energy_from_the_elements_in_mid_gap": {"about": "The guest comes from its element at 0 K, and any atom that it replaces returns to its own, so no compound limits their chemical potentials. The Fermi level is in the middle of HSE06's gap, and each method has its own lowest charge there. The elements have r²SCAN's structures and magnetic orders in each method, but for weak moments and moves worth under 0.05 eV, and any change that r²SCAN found in a larger supercell is added in each. Unless it's noted otherwise, the r²SCAN and rev-vdW-DF2 values are VASP's, shifted by our DFT code's difference from it on single points in r²SCAN. The HSE06 value comes from the same code and supercells as its levels, with no dispersion forces. The rev-vdW-DF2 value comes from single points in VASP on r²SCAN's structures and spins, at each charge within 0.5 eV of the lowest in r²SCAN. HSE06's and rev-vdW-DF2's formation energies haven't been checked against measurements.", "r²SCAN": {"program": "VASP, shifted towards our DFT code", "charge": 0, "energy_eV": 0.79}, "HSE06": {"program": "our DFT code", "charge": 0, "energy_eV": 0.74, "by_charge_with_fermi_level_at_valence_band_top_eV": {"+2": -1.04, "+1": -0.33, "0": 0.74}}, "rev-vdW-DF2": {"program": "VASP, shifted towards our DFT code", "charge": 0, "energy_eV": 0.29}, "agreement": {"on_the_sign": "they agree", "spread_eV": 0.5, "spread_as_percent_of_the_mean_size": 82}}, "explaining_quantities": {"about": "These are for the first supercell, and the charges that came out stable, except those whose energy is only an estimate. Each functional relaxes from the last one's structure, and stops once it's predicted to gain under 8 meV more (16 in r²SCAN, after its first step), so distances may be a few hundredths of an Å off its own minimum, or still the last one's. One k-point can split bonds that should be equal, by as much as 6% for a soft centre in a narrow gap, and so a splitting of that size doesn't show a real distortion. A guest's move off its site may be false too. Orbitals are Kohn–Sham ones at the supercell's one k-point, which misses the band edges, and count from that functional's own valence-band top with no correction for the cell's charge, so they aren't transition levels. The nearest atoms needn't all be bonded.", "host_band_edges_on_r²SCAN's_structure_with_the_mean_potentials_aligned": {"r²SCAN": {"valence_band_top_eV": 0.0, "conduction_band_bottom_eV": 1.76}, "HSE06": {"valence_band_top_eV": -0.96, "conduction_band_bottom_eV": 2.07}}, "host_static_permittivity_in_r²SCAN_principal_values": [9.4, 9.4, 13.0], "r²SCAN": {"moments_and_shares": "within VASP's atomic spheres", "nearest_atoms_of_the_replaced_atom_Å": {"O": [1.91, 1.91, 1.91, 1.95, 1.97]}, "by_charge": {"+2": {"nearest_atoms_Å": {"O": [1.45, 1.51, 1.52, 1.52, 2.37]}, "guest_off_its_site_Å": 0.5, "largest_move_of_a_host_atom_Å": 1.02, "the_cell's_moment_μB": 0, "highest_filled_orbital": {"eV": -0.27, "percent_on_the_guest": 0}, "lowest_empty_orbital": {"eV": 2.42, "percent_on_the_guest": 0}}, "+1": {"nearest_atoms_Å": {"O": [1.48, 1.54, 1.56, 1.56, 2.88]}, "guest_off_its_site_Å": 0.46, "largest_move_of_a_host_atom_Å": 0.45, "percent_of_the_trapped_carrier_on_the_guest": 0}, "0": {"nearest_atoms_Å": {"O": [1.49, 1.55, 1.55, 1.55], "Ga": [3.23]}, "guest_off_its_site_Å": 0.44, "largest_move_of_a_host_atom_Å": 0.83, "the_cell's_moment_μB": 0, "highest_filled_orbital": {"eV": 0.11, "percent_on_the_guest": 0}, "lowest_empty_orbital": {"eV": 2.57, "percent_on_the_guest": 1}}}}, "HSE06": {"moments_and_shares": "Hirshfeld's and Voronoi's, in our DFT code", "nearest_atoms_of_the_replaced_atom_Å": {"O": [1.91, 1.91, 1.91, 1.95, 1.97]}, "by_charge": {"+2": {"nearest_atoms_Å": {"O": [1.45, 1.5, 1.51, 1.52, 2.36]}, "guest_off_its_site_Å": 0.5, "largest_move_of_a_host_atom_Å": 1.11, "the_cell's_moment_μB": 0, "highest_filled_orbital": {"eV": -0.13, "percent_on_the_guest": 0}, "lowest_empty_orbital": {"eV": 3.78, "percent_on_the_guest": 0}}, "+1": {"nearest_atoms_Å": {"O": [1.48, 1.54, 1.56, 1.56, 2.88]}, "guest_off_its_site_Å": 0.45, "largest_move_of_a_host_atom_Å": 0.46, "the_cell's_moment_μB": 1, "moment_on_the_guest_μB": 0.0, "highest_filled_orbital": {"eV": -0.24, "percent_on_the_guest": 0}, "lowest_empty_orbital": {"eV": 2.23, "percent_on_the_guest": 0}}, "0": {"nearest_atoms_Å": {"O": [1.48, 1.55, 1.55, 1.55], "In": [3.22]}, "guest_off_its_site_Å": 0.44, "largest_move_of_a_host_atom_Å": 0.84, "the_cell's_moment_μB": 0, "highest_filled_orbital": {"eV": 0.15, "percent_on_the_guest": 0}, "lowest_empty_orbital": {"eV": 3.89, "percent_on_the_guest": 1}}}}, "DD-RSH-CAM": {"moments_and_shares": "Hirshfeld's and Voronoi's, in our DFT code", "nearest_atoms_of_the_replaced_atom_Å": {"O": [1.91, 1.91, 1.91, 1.95, 1.96]}, "by_charge": {"+2": {"nearest_atoms_Å": {"O": [1.45, 1.49, 1.51, 1.51, 2.34]}, "guest_off_its_site_Å": 0.51, "largest_move_of_a_host_atom_Å": 1.16, "the_cell's_moment_μB": 0, "highest_filled_orbital": {"eV": 0.03, "percent_on_the_guest": 1}, "lowest_empty_orbital": {"eV": 5.27, "percent_on_the_guest": 0}}, "+1": {"nearest_atoms_Å": {"O": [1.47, 1.55, 1.55, 1.56, 2.92]}, "guest_off_its_site_Å": 0.45, "largest_move_of_a_host_atom_Å": 0.51, "the_cell's_moment_μB": 1, "moment_on_the_guest_μB": 0.0, "highest_filled_orbital": {"eV": -0.11, "percent_on_the_guest": 0}, "lowest_empty_orbital": {"eV": 4.72, "percent_on_the_guest": 0}}, "0": {"nearest_atoms_Å": {"O": [1.48, 1.55, 1.55, 1.55], "In": [3.2]}, "guest_off_its_site_Å": 0.44, "largest_move_of_a_host_atom_Å": 0.86, "the_cell's_moment_μB": 0, "highest_filled_orbital": {"eV": 0.29, "percent_on_the_guest": 0}, "lowest_empty_orbital": {"eV": 5.38, "percent_on_the_guest": 1}}}}}, "structure": {"host": {"relaxed_in": "r²SCAN", "relaxed_by": "our DFT code", "cell": {"a": 3.311, "c": 25.765}, "sites": [["Zn", "3a", 0, 0, 0], ["In", "3a", 0, 0, 0.2157], ["Ga", "3a", 0, 0, 0.4317], ["O", "3a", 0, 0, 0.0977], ["O", "3a", 0, 0, 0.3553], ["O", "3a", 0, 0, 0.5074], ["O", "3a", 0, 0, 0.9235]], "starting_structure": "a calculated one from the Materials Project"}, "defect_in_r²SCAN": {"supercell_vectors_Å": [[-4.966, -8.601, 0.0], [4.966, -8.601, 0.0], [-1.655, -4.779, 8.588]], "the_16_nearest_atoms_from_the_guest_by_charge_Å": {"+2": [["O", 0.25, 0.15, 1.42], ["O", -1.23, 0.79, -0.4], ["O", 0.09, -1.47, -0.39], ["O", 1.1, 0.63, -0.85], ["O", 0.62, 0.36, -2.26], ["Ga", -3.01, 0.08, -0.38], ["Ga", -1.43, -2.65, -0.41], ["In", 0.23, -1.77, 2.59], ["In", -1.45, 1.08, 2.68], ["Ga", -1.37, 2.9, -0.4], ["Ga", 1.85, -2.66, -0.4], ["Zn", 0.26, -1.69, -2.9], ["Zn", -1.35, 1.05, -2.92], ["O", -1.43, -2.71, 1.54], ["O", -3.06, 0.12, 1.57], ["In", 1.9, 1.09, 2.68]], "+1": [["O", 0.0, 0.0, 1.48], ["O", -1.27, 0.73, -0.49], ["O", 0.01, -1.49, -0.47], ["O", 1.29, 0.73, -0.48], ["O", 0.0, 0.0, -2.88], ["In", 0.01, -1.91, 2.61], ["Ga", -1.6, -2.78, -0.46], ["Ga", -3.21, -0.01, -0.45], ["Ga", -1.59, 2.78, -0.45], ["Ga", 1.61, 2.78, -0.46], ["In", 1.67, 0.95, 2.62], ["Ga", 1.63, -2.78, -0.44], ["Ga", 3.22, -0.01, -0.44], ["In", -1.66, 0.96, 2.66], ["O", -1.65, 2.79, 1.48], ["O", -3.24, 0.03, 1.48]], "0": [["O", -0.02, 0.01, 1.49], ["O", -1.27, 0.73, -0.49], ["O", 1.29, 0.74, -0.46], ["O", 0.01, -1.48, -0.46], ["Ga", -3.2, 0.0, -0.44], ["Ga", -1.6, 2.78, -0.44], ["In", 0.02, -1.91, 2.61], ["In", 1.67, 0.94, 2.61], ["O", 0.0, 0.0, -3.24], ["Ga", -1.61, -2.8, -0.4], ["Ga", 1.62, 2.8, -0.4], ["Ga", 1.63, -2.79, -0.44], ["Ga", 3.23, -0.02, -0.44], ["In", -1.66, 0.96, 2.71], ["Zn", 0.0, -1.88, -2.98], ["Zn", 1.63, 0.94, -2.98]]}}}, "notes": {"on all the methods": ["Charges from +2 to −2 were calculated, in a supercell of 63 atoms whose images lie 9.9 Å apart. There, at one mean-value k-point, away from Γ, VASP relaxed 42 defect structures with PBEsol, and then, with r²SCAN, the best at each charge that the defect held. A relaxation stops, often at its first step in the second functional, once it is predicted to gain under 4 meV more in the first or 8 meV in the second (16 after its first step), and that gain is counted. One that runs out of steps may have up to 50 meV left. The size correction (after Kumagai and Oba) uses a static permittivity of 9.4 to 13.0 by axis. Of the structures in PBEsol, 16 began from random distortions, at charges of +2 and 0, and seven of these came to no usable end. Where PBEsol left other forms near the best there, the lowest few were relaxed in r²SCAN too. Last, three in PBEsol began from the best structure of a nearby charge. That stage found no clearly lower state that is counted.", "The search didn't go past a charge of +2, at which two O are bonded to each other. Such a state can often take a further hole, so a higher charge may be stable.", "An electron that might trap itself beside it wasn't sought.", "This B has no valence electron left to give once the defect's charge is 0, so at +2 the further holes are on the host's atoms.", "Only the nearest neighbours are listed, so longer bonds may be left out.", "Every value leaves out spin–orbit coupling, which in r²SCAN narrows the host's gap by 0.02 eV (1%).", "The host was relaxed with its symmetry kept. On a coarser k-mesh that both codes took, VASP's gap with the supercell's PAW files differs from our DFT code's in HSE06 by −0.051 eV (−1.7%), and in DD-RSH-CAM by −0.065 eV (−1.5%). The conduction-band bottom is set by our DFT code's gap, so depths below it from VASP's cells would change by as much against VASP's own.", "DD-RSH-CAM's share of exact exchange comes from the electronic permittivity in r²SCAN, and wasn't made self-consistent. Fitted to the screening in the random-phase approximation on r²SCAN's bands, its inverse range is 1.45 Å⁻¹.", "The search can still miss a lower structure. In 91 settled defects of a random sample, twelve further random starting structures at each charge that they held lowered the least energy at some Fermi level by over 0.1 eV in 11, in r²SCAN's first supercell. The median of those falls was 0.4 eV (17% of the gap), and the largest 1.9 eV. Counting unstable charges too, 27 of 424 states fell by over 0.1 eV. This record's values include no such further random structures.", "To scale any error here, 0.1 eV is 3.3% of this crystal's gap in HSE06. The tests and other runs of ours that the methods' notes cite mostly used earlier builds of the programs."], "on r²SCAN": ["Aligned by the mean electrostatic potential, HSE06's valence-band top lies 0.96 eV below r²SCAN's, and its conduction-band bottom 0.32 eV above r²SCAN's, whose gap is 1.76 eV with the supercell's settings. Unless it is said below, a deep level stays put while those edges move, so its depth changes by that edge's shift.", "With r²SCAN, VASP also relaxed the states that are stable or nearly so in a larger supercell, of 175 atoms whose images lie 12.8 Å apart, and corrected them likewise. That changed their energies by +0.04 eV at +2, −0.09 eV at +1 with the hole trapped and −0.16 eV at 0. The results include those changes, while the structures and the relaxation that follows a capture are the first cell's. Any other charge takes the change of the nearest one that was repeated without a trapped carrier. Counting from the valence-band top, the first cell alone gave (+2/+1) unsettled at 0.22 eV; (+1/0) at 1.31 eV. A still larger cell might move the formation energy by up to as much again, either way.", "The level (+2/+1) isn't settled, since if the localised hole comes out too deep, it comes out too near the valence band. The crossing (+2/0) doesn't depend on that, and lies 0.67 eV above the valence-band top. At the level (+1/0) the hole is localised on a single O (one with 1 In and 3 Zn neighbours). Its energy is taken from the orbital that it empties, in the distorted cell with that orbital filled, since r²SCAN would spread it out, and moves with the valence-band top from r²SCAN to HSE06.", "At a charge of 0, it has 4 O at 1.49 to 1.55 Å, where Ga had 5 O at 1.91 to 1.97 Å (of which 1 O is now 3.24 Å away), and lies 0.4 Å off the site, and one O atom has moved 0.8 Å away from the defect's site. At a charge of +2, it has 4 O at 1.45 to 1.52 Å, where Ga had 5 O at 1.91 to 1.97 Å (of which 1 O is now 2.37 Å away), and lies 0.5 Å off the site, and one O atom has moved 1.0 Å towards the defect's site, and two O have formed a bond of 1.51 Å. At a charge of +1 the defect has the localised hole. 76% of its orbital is on one O. The O's 3 bonds to Zn, of 1.90 Å, lengthen by 0.04 Å, and its bond to In, of 2.47 Å, lengthens by 0.77 Å. The O moves 0.50 Å relative to those neighbours.", "These energies put the crystal 22 meV per atom above its competing phases of other formulas, which is within the functional's error, so it is taken as level with them, which narrows the chemical potentials' range or fixes them.", "At a charge of +1 the defect can capture an electron from the conduction-band bottom, which frees 1.79 eV. The atoms then move, by 5.0 amu^½ Å in mass-weighted distance, and give 0.89 eV to phonons, so the emission peaks at 0.90 eV. Of that relaxation, 0.32 eV is the correction for the cell's size, mostly for the ions' polarisation beyond it. The motion and its forces are only those within the cell. By the forces that set off that motion, the phonons' mean energy is 45 meV, and so the Huang–Rhys factor is 20. That makes the band 0.47 eV wide at half its height in the cold, and 0.56 eV at 300 K. The two states' parabolas cross 0.23 eV up, which is the classical barrier to capture without light. Any error in HSE06's gap passes into these energies. Stiff modes rule the phonons' mean energy, so the Huang–Rhys factor is a lower bound. In our tests of an earlier version of this method in GaN, emission peaks were 0.15 to 0.9 eV too low, or 4 to 26% of its gap.", "By this method a hole also traps itself in the perfect crystal, by perhaps 0.25 eV, so no more than the rest of its depth binds it to the defect.", "These numbers aren't settled, and are only for information. Counted from the valence-band top, the runs put the level (+2/+1) at 0.10 eV.", "O₂ is taken as no richer than at 1000 K and 1 bar, and all else is at 0 K.", "HSE06 often makes so wide a gap too narrow, by a few tenths of an eV or, in the widest, by over 2 eV, so levels may lie further from one edge or both than is given, and one just inside the true gap may be missed. The edges' error also passes into the formation energies of charged states, and of those with a shallow or localised carrier.", "At a charge of +2, some of the holes are in a bond between the host's own O atoms. In r²SCAN the lowest such bond that we found in the perfect crystal, calculated likewise, has its own level (+2/0) 0.15 eV below the valence-band top.", "The chemical potentials rest on energies at 0 K in r²SCAN, by our DFT code, of the elements, the host and any competing phases, each relaxed within its symmetry and searched for lower magnetic states in small cells. Those phases were picked from lists of known and predicted crystals by earlier calculations and learned potentials' estimates, so one may have been missed. Unmeasured cells that seem to be only the host with a little of the guest weren't counted.", "The formation energy depends only on the difference between the two chemical potentials, and other pairs may give the same.", "Between the charges +2 and 0 this B's Bader charge changes by only 0.02 e, so the carriers that make that difference probably lie mostly on the host's atoms."], "on HSE06": ["Our DFT code then relaxed the perfect cell and four of the defect's structures in HSE06, on the same lattice. The perfect cell's atoms moved by up to 0.01 Å, which gained 0.02 eV, and the defect's structures were given the same moves beforehand. The valence-band top and the gap of 3.06 eV are HSE06's by our DFT code for the crystal's own cell, whose atoms were relaxed likewise, but on a k-mesh and with its symmetry kept. That widened the gap by 0.03 eV.", "At each structure's end our DFT code searched for a lower electronic state, with the net spin free. The atoms were held in that search, so it can miss a state that is lower only once they have moved. For the states that count it found none more than 0.03 eV lower.", "With r²SCAN, VASP also relaxed the states that are stable or nearly so in a larger supercell, of 175 atoms whose images lie 12.8 Å apart, and corrected them likewise. That changed their energies by +0.04 eV at +2, −0.09 eV at +1 and −0.16 eV at 0. HSE06 wasn't run in that cell, and its energies at those charges are given the same changes. Any other charge takes the change of the nearest one that was repeated without a trapped carrier. Where its own hole is spread and not trapped, that state takes the change of the one without it.", "As the Fermi level rises through the gap, the defect's charge goes from +2 to +1, then 0. (+2/+1) lies 0.71 eV above the valence-band top and 2.35 eV below the conduction-band bottom. (+1/0) lies 1.07 eV above the valence-band top and 1.99 eV below the conduction-band bottom. No negative state was found to be stable in the gap.", "Counting from the valence-band top, the study from r²SCAN's energies, in HSE06's gap of 3.03 eV on r²SCAN's structure, has (+2/+1) unsettled at 0.10 eV; (+1/0) at 1.23 eV. That study's energy at a charge of +1 isn't plain r²SCAN's, whose self-interaction tends to spread a carrier. The trapped hole's energy is taken from its orbital, as calculated in the same structure without that carrier.", "At a charge of 0, it has 4 O at 1.48 to 1.55 Å, where Ga had 5 O at 1.91 to 1.97 Å (of which 1 O is now 3.25 Å away), and lies 0.4 Å off the site, and one O atom has moved 0.8 Å away from the defect's site. At a charge of +1, with one unpaired electron and 82% of the atoms' spin on one O, it has 4 O at 1.48 to 1.56 Å, where Ga had 5 O at 1.91 to 1.97 Å (of which 1 O is now 2.88 Å away), and lies 0.5 Å off the site. At a charge of +2, it has 4 O at 1.45 to 1.52 Å, where Ga had 5 O at 1.91 to 1.97 Å (of which 1 O is now 2.36 Å away), and lies 0.5 Å off the site, and one O atom has moved 1.1 Å towards the defect's site, and two O have formed a bond of 1.47 Å.", "The defect's own relaxation in HSE06 gained 0.10 eV at +2, 0.04 eV at +1 and 0.03 eV at 0. With self-interaction taken out, the study in r²SCAN traps a hole 1.23 eV from the valence-band top, at a charge of +1. Methods can differ by half an eV or more on such a carrier, even on one structure.", "At a charge of +1 the defect can capture an electron from the conduction-band bottom, which frees 1.99 eV. The atoms then move, by 5.0 amu^½ Å in mass-weighted distance, and give 1.11 eV to phonons, so the emission peaks at 0.88 eV. Of that relaxation, 0.33 eV is the correction for the cell's size, mostly for the ions' polarisation beyond it. The motion and its forces are only those within the cell. By the forces that set off that motion, the phonons' mean energy is 46 meV, and so the Huang–Rhys factor is 24. That makes the band 0.53 eV wide at half its height in the cold, and 0.63 eV at 300 K. The two states' parabolas cross 0.18 eV up, which is the classical barrier to capture without light. Any error in HSE06's gap passes into these energies. Stiff modes rule the phonons' mean energy, so the Huang–Rhys factor is a lower bound. This hybrid's light, as it's calculated here, wasn't checked against measurement.", "In the study in r²SCAN, the last hole at a charge of +2 is bound hardly more deeply, if at all, than one that traps itself in the perfect crystal, which gains perhaps 0.25 eV with its self-interaction avoided. So it may belong or pass to the host, and that charge may not be stable. HSE06 often makes so wide a gap too narrow, by a few tenths of an eV or, in the widest, by over 2 eV, so levels may lie further from one edge or both than is given, and one just inside the true gap may be missed.", "The search can miss holes that are trapped on separate anions, and the hybrid was given a further start for them only where its notes say so, on one choice of atoms. So a state with several holes may lie lower than any here, by some tenths of an eV or more, which would move or add levels on the valence band's side.", "At a charge of +2, some of the holes are in a bond between the host's own O atoms. In HSE06 the lowest such bond that we found in the perfect crystal, calculated likewise, has its own level (+2/0) 0.03 eV above the valence-band top. To move two of the defect's holes into one far away would cost 1.72 eV at +2."], "on DD-RSH-CAM": ["Our DFT code then relaxed the perfect cell and four of the defect's structures in DD-RSH-CAM, on the same lattice. The perfect cell's atoms moved by up to 0.02 Å, which gained 0.06 eV, and the defect's structures were given the same moves beforehand. The valence-band top and the gap of 4.49 eV are DD-RSH-CAM's by our DFT code for the crystal's own cell, whose atoms were relaxed likewise, but on a k-mesh and with its symmetry kept. That widened the gap by 0.06 eV. DD-RSH-CAM's share of exact exchange falls from 100% at short range to 24% at long range, which is the inverse of the crystal's electronic permittivity, and is half way between at 0.3 Å.", "At each structure's end our DFT code searched for a lower electronic state, with the net spin free. The atoms were held in that search, so it can miss a state that is lower only once they have moved. For the states that count it found none more than 0.03 eV lower.", "With r²SCAN, VASP also relaxed the states that are stable or nearly so in a larger supercell, of 175 atoms whose images lie 12.8 Å apart, and corrected them likewise. That changed their energies by +0.04 eV at +2, −0.09 eV at +1 and −0.16 eV at 0. DD-RSH-CAM wasn't run in that cell, and its energies at those charges are given the same changes. Any other charge takes the change of the nearest one that was repeated without a trapped carrier. Where its own hole is spread and not trapped, that state takes the change of the one without it.", "As the Fermi level rises through the gap, the defect's charge goes from +2 to +1, then 0. (+2/+1) lies 1.73 eV above the valence-band top and 2.76 eV below the conduction-band bottom. (+1/0) lies 2.47 eV above the valence-band top and 2.02 eV below the conduction-band bottom. No negative state was found to be stable in the gap.", "Counting from the valence-band top, the study from r²SCAN's energies, in HSE06's gap of 3.0 eV, has (+2/+1) unsettled at 0.10 eV; (+1/0) at 1.23 eV. That puts (+1/0) 1.79 eV below HSE06's conduction-band bottom. That study's energy at a charge of +1 isn't plain r²SCAN's, whose self-interaction tends to spread a carrier. The trapped hole's energy is taken from its orbital, as calculated in the same structure without that carrier.", "At a charge of 0, it has 4 O at 1.48 to 1.55 Å, where Ga had 5 O at 1.91 to 1.96 Å (of which 1 O is now 3.26 Å away), and lies 0.4 Å off the site, and one O atom has moved 0.9 Å away from the defect's site. At a charge of +1, with one unpaired electron and 88% of the atoms' spin on one O, it has 4 O at 1.47 to 1.56 Å, where Ga had 5 O at 1.91 to 1.96 Å (of which 1 O is now 2.92 Å away), and lies 0.5 Å off the site. At a charge of +2, it has 4 O at 1.45 to 1.51 Å, where Ga had 5 O at 1.91 to 1.96 Å (of which 1 O is now 2.34 Å away), and lies 0.5 Å off the site, and one O atom has moved 1.2 Å towards the defect's site, and two O have formed a bond of 1.45 Å.", "The defect's own relaxation in DD-RSH-CAM gained 0.19 eV at +2, 0.78 eV at +1 and 0.05 eV at 0. With self-interaction taken out, the study in r²SCAN traps a hole 1.23 eV from the valence-band top, at a charge of +1. Methods can differ by half an eV or more on such a carrier, even on one structure.", "At a charge of +1 the defect can capture an electron from the conduction-band bottom, which frees 2.02 eV. The atoms then move, by 4.7 amu^½ Å in mass-weighted distance, and give 1.25 eV to phonons, so the emission peaks at 0.77 eV. Of that relaxation, 0.33 eV is the correction for the cell's size, mostly for the ions' polarisation beyond it. The motion and its forces are only those within the cell. By the forces that set off that motion, the phonons' mean energy is 47 meV, and so the Huang–Rhys factor is 26. That makes the band 0.57 eV wide at half its height in the cold, and 0.67 eV at 300 K. The two states' parabolas cross 0.12 eV up, which is the classical barrier to capture without light. Any error in DD-RSH-CAM's gap passes into these energies. Stiff modes rule the phonons' mean energy, so the Huang–Rhys factor is a lower bound. This hybrid's light, as it's calculated here, wasn't checked against measurement.", "In the study in r²SCAN, the last hole at a charge of +2 is bound hardly more deeply, if at all, than one that traps itself in the perfect crystal, which gains perhaps 0.25 eV with its self-interaction avoided. So it may belong or pass to the host, and that charge may not be stable. In our tests on oxides of Zn, Cd or main-group metals, DD-RSH-CAM's gap was usually wider than the measured one, in nine of them by 0.7 eV on average. So this gap may be too wide, and levels may lie nearer one edge or both than is given.", "The search can miss holes that are trapped on separate anions, and the hybrid was given a further start for them only where its notes say so, on one choice of atoms. So a state with several holes may lie lower than any here, by some tenths of an eV or more, which would move or add levels on the valence band's side.", "At a charge of +2, some of the holes are in a bond between the host's own O atoms. In DD-RSH-CAM the lowest such bond that we found in the perfect crystal, calculated likewise, has its own level (+2/0) 1.17 eV above the valence-band top. To move two of the defect's holes into one far away would cost 1.85 eV at +2."]}, "run_times": ["HSE06 single point, with a search for lower states, in our DFT code (63 atoms): 18 s on one H100.", "HSE06 relaxation, with a search for lower states, in our DFT code (63 atoms): 13 s on one H100.", "HSE06 band edges of the host in our DFT code (7 atoms): 11 s on 16 vCPUs (AMD EPYC).", "HSE06 relaxation of the host's own cell in our DFT code (7 atoms): 36 s on 8 vCPUs (AMD EPYC).", "HSE06 band edges of the host in our DFT code (7 atoms): 19 s on 8 vCPUs (AMD EPYC).", "HSE06 relaxation, with a search for lower states, in our DFT code, 4 runs (63 atoms): 15 to 25 s each on one H200.", "DD-RSH-CAM single point, with a search for lower states, in our DFT code (63 atoms): 24 s on one H100.", "DD-RSH-CAM relaxation, with a search for lower states, in our DFT code, 5 runs (63 atoms): 16 to 61 s each on one H200.", "DD-RSH-CAM band edges of the host in our DFT code (7 atoms): 19 s on 16 vCPUs (AMD EPYC).", "DD-RSH-CAM relaxation of the host's own cell in our DFT code (7 atoms): 60 s on 8 vCPUs (AMD EPYC).", "DD-RSH-CAM band edges of the host in our DFT code (7 atoms): 63 s on 8 vCPUs (Intel Xeon).", "DD-RSH-CAM relaxation, with a search for lower states, in our DFT code (63 atoms): 30 s on one H100.", "HSE06 single point, with a search for lower states, in our DFT code (63 atoms): 11 s on one H200.", "HSE06 relaxation, with a search for lower states, in our DFT code (63 atoms): 337 s on 8 vCPUs (AMD EPYC).", "DD-RSH-CAM single point, with a search for lower states, in our DFT code (63 atoms): 13 s on one H200.", "HSE06 single point of a reference in our DFT code, 2 runs (4 to 12 atoms): 20 to 37 s each on 8 vCPUs (AMD EPYC).", "r²SCAN single point, with a search for lower states, in our DFT code, 4 runs (63 atoms): 24 to 36 s each on 8 vCPUs (AMD EPYC).", "r²SCAN single point of a reference in our DFT code, 2 runs (4 to 12 atoms): 4 s each on 8 vCPUs (AMD EPYC)."]}